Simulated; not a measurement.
{"formula": "MnPd3Au2", "space_group": "Cmmm", "property": "Mössbauer parameters", "of": {"nucleus": "197Au"}, "method": {"name": "r²SCAN", "program": "dft", "known_error": "Those of linear gold(I) were 11 to 38% too small, and those of square-planar gold(III) up to 1.9 mm/s off, most of all where the measured one is near zero. These runs use the DFT code's usual PAW data, as the ground state did."}, "notes": ["The hyperfine field rests on the calculated magnetic order, leaves out its orbital and dipolar parts, which can be as large, and isn't given as a value. It has hardly been tested at this nucleus, and may be several times off.", "Spin–orbit coupling is left out, which can move the gradients at and beside Au. In our tests it moved some heavy elements' by next to nothing, and Bi's in Bi₂Se₃ by over half.", "The gradients are those of the magnetic state, whose order, uneven filling of the orbitals or slight distortion can give a site a gradient or an asymmetry that the structure's symmetry forbids.", "The remaining notes are on the crystal's structure and ground state.", "r²SCAN can give a metal moments that are too large, or that the real one lacks, and can choose the wrong order."], "caution": "The crystal's structure or ground state is in some doubt; see the notes after the results.", "values": {"sites": {"Au": {"isomer_shift_mm_per_s": null, "quadrupole_splitting_mm_per_s": -0.6, "Vzz_1e21_V_per_m2": -5.38, "asymmetry": 0.53, "Vzz_axis": "along c", "contact_hyperfine_field_T": null}}}, "structure": {"cell": {"a": 4.048, "b": 12.131, "c": 3.848}, "sites": [["Mn", "2a", 0, 0, 0], ["Pd", "2c", 0.5, 0, 0.5], ["Pd", "4j", 0, 0.164, 0.5], ["Au", "4i", 0, 0.3365, 0]], "relaxed_in": "r²SCAN", "starting_structure": "a guess, made by putting other elements into another crystal's structure, and relaxing or resizing it with learned potentials"}, "ground_state": {"method": "r²SCAN", "program": "dft", "energy_above_hull_meV_per_atom": 0, "magnetic_order": "ferromagnetic", "kind_of_order_is_decided_in_this_method": false}, "notes_on_the_results": {"notes": ["The parameters are for atoms at rest. Velocities are for the γ ray of 77.3 keV. The splitting has the sign of eQVzz, for the ground level's tabulated quadrupole moment Q of +547 mb (Stone, IAEA, INDC(NDS)-0833, 2021).", "At Au the isomer shift comes out as +1.60 mm/s.", "At Au the calculation gives a contact hyperfine field of −62.1 T, counted as positive along the crystal's net spin moment.", "By Löwdin's projections in the DFT code, Au's d orbitals hold 9.72 electrons, and dxy + dx²−y² − (dxz + dyz)/2 − dz² is 0.00, with z along the axis of Vzz. These counts move charge from anions to cations, so they compare only between sites with like neighbours, and to about 0.03 electron. A positive imbalance makes Vzz more positive, but uneven p orbitals, which aren't counted, often outweigh it.", "The isomer shift is against a source in Pt, from the density at the nucleus by a straight line that is fitted to the measured shifts of 12 sites. It misses those by nearly a fifth of their range, so the shift isn't given as a value.", "The remaining notes are on the crystal's structure and ground state.", "The magnetic order is undecided, since the lowest states are too close to rank with confidence."]}, "run_times": {"this_property": ["r²SCAN single point with electric field gradients (6 atoms, 4,200 k-points, spin-polarised): 86 s on 16 vCPUs (Intel Xeon).", "r²SCAN single point with electric field gradients on a coarser k-mesh as a check (6 atoms, 1,944 k-points, spin-polarised): 3.4 min on 4 vCPUs (Intel Xeon).", "r²SCAN single point (6 atoms, 864 k-points, spin-polarised): 1.7 min on 4 vCPUs (AMD EPYC).", "Together these used 43 vCPU-minutes."]}}